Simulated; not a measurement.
{"formula": "C19H16O", "space_group": "Cc", "property": "refractive index and optical absorption", "method": {"name": "r²SCAN+rVV10 by independent particles, moved to HSE06's gap, without excitons, local fields, phonons or spin–orbit coupling", "program": "dft", "known_error": "In our tests on three crystals of molecules or rare-gas atoms the refractive index was 6 to 9% too high, partly because their relaxed cells are denser than the measured ones."}, "notes": ["Local fields, which are strong in a molecule or a molecular ion, would lower the index most along its bonds, and can halve the birefringence, though they hardly changed a carbonate's.", "The onsets rest on HSE06's gap, which is too narrow in such crystals, and leave out excitons, which lower a real edge and so take back much of that error, or reverse it. In our two tests, that gap lay 0.3 and 0.4 eV above the measured edge of absorption.", "Coordinates of k are in the reciprocal axes of the conventional cell.", "The remaining notes are on the crystal's structure and ground state.", "In a crystal of molecules, the gap in r²SCAN+rVV10 was typically 35 to 45% narrower than by G₀W₀ in our tests."], "values": {"refractive_index_at_long_wavelengths": 1.86, "electronic_permittivity": 3.47, "refractive_index_at_589_nm": 1.97, "refractive_index_at_589_nm_by_polarisation": {"nearly perpendicular to the ab plane": 1.68, "along b": 2.04, "at 4° from a": 2.16}, "birefringence_at_long_wavelengths": 0.369, "birefringence_at_589_nm": 0.487, "abbe_number": 8.2, "onset_of_direct_absorption_at_1_per_μm_eV": 3.08, "onset_above_band_gap_eV": 0.0, "onset_of_direct_absorption_at_10_per_μm_eV": 3.13, "direct_absorption_at_589_nm_per_μm": 0, "efficiency_of_an_ideal_solar_cell_0.5_μm_thick_by_direct_absorption_percent": 3.7}, "structure": {"cell": {"a": 26.616, "b": 7.493, "c": 6.959, "beta": 103.32}, "sites": [["C", "4a", 0, 0.0735, 0], ["C", "4a", 0.0125, 0.2657, 0.5202], ["C", "4a", 0.0676, 0.2517, 0.5027], ["C", "4a", 0.0831, 0.3379, 0.3481], ["C", "4a", 0.1045, 0.1585, 0.6418], ["C", "4a", 0.1343, 0.3325, 0.3326], ["C", "4a", 0.1555, 0.1516, 0.6256], ["C", "4a", 0.1707, 0.239, 0.4717], ["C", "4a", 0.2454, 0.2029, 0.0815], ["C", "4a", 0.2588, 0.3467, 0.9766], ["C", "4a", 0.2826, 0.0757, 0.1611], ["C", "4a", 0.309, 0.3663, 0.9549], ["C", "4a", 0.3326, 0.0931, 0.1368], ["C", "4a", 0.3471, 0.2403, 0.0364], ["C", "4a", 0.4009, 0.2534, 0.0254], ["C", "4a", 0.4102, 0.4057, 0.5013], ["C", "4a", 0.4278, 0.4035, 0.0096], ["C", "4a", 0.4589, 0.2999, 0.5018], ["C", "4a", 0.4825, 0.4037, 0.0077], ["H", "4a", 0.011, 0.3279, 0.662], ["H", "4a", 0.039, 0.1131, -0.0006], ["H", "4a", 0.0545, 0.409, 0.2383], ["H", "4a", 0.0935, 0.0902, 0.7636], ["H", "4a", 0.1453, 0.4021, 0.2116], ["H", "4a", 0.1835, 0.0792, 0.7355], ["H", "4a", 0.2107, 0.2338, 0.4612], ["H", "4a", 0.2061, 0.1883, 0.0969], ["H", "4a", 0.2296, 0.4432, 0.9096], ["H", "4a", 0.2726, -0.038, 0.2412], ["H", "4a", 0.318, 0.4775, 0.8696], ["H", "4a", 0.3617, -0.0059, 0.1982], ["H", "4a", 0.3816, 0.3718, 0.3668], ["H", "4a", 0.3936, 0.3672, 0.6252], ["H", "4a", 0.4217, 0.1272, 0.0424], ["H", "4a", 0.4916, 0.1408, 0.9099], ["O", "4a", 0.4619, 0.1368, 0.5042]], "relaxed_in": "r²SCAN+rVV10", "starting_structure": "a measured one from the Crystallography Open Database"}, "ground_state": {"method": "r²SCAN+rVV10", "program": "dft", "energy_above_hull_meV_per_atom": 174, "magnetic_order": "none"}, "notes_on_the_results": {"notes": ["Every transition is moved up by 0.68 eV, which makes the least direct gap 3.08 eV, as in HSE06. That is also its band gap.", "The transition across r²SCAN+rVV10's least direct gap, at the zone-boundary point k = (0.5, 0.5, 0), is allowed: its Kane energy 2|p|²/m is 1.17 eV, as a mean over polarisations. That is summed over the 2 transitions within about 0.03 eV of the lowest.", "Some polarisation reaches 1 per μm at 3.08 eV, and at 3.32 eV all of them do, a spread of 0.24 eV. The first polarisation lies along a and the last perpendicular to the ab plane, 87° apart.", "Up to 10 eV, the mean ε₂, smoothed by 0.1 eV, has 5 peaks, of which the lowest in energy and the most prominent are 5.1 at 3.6 eV, 2.6 at 4.9 eV, 5.5 at 6.0 eV and 1.2 at 7.2 eV.", "Sunlight (AM1.5G) offers 1.5 mA/cm² above the band gap of 3.08 eV, of which a film 500 nm thick on a mirror, with no reflection at its front, absorbs 1.5. With only the radiative loss of a perfect absorber with that gap, a film's efficiency would be 3.7%.", "The remaining notes are on the crystal's structure and ground state.", "Its volume ends 7% smaller than in the measured structure from which it began. The calculation leaves out thermal and zero-point expansion."]}, "run_times": {"this_property": ["HSE06 single point with band energies (72 atoms, 15 k-points, bands at 5 k-points): 42 s on 32 vCPUs (Intel Xeon).", "r²SCAN+rVV10 single point with independent-particle optics (72 atoms, 30 k-points, 266 bands, k·p interpolation between the k-points): 77 s on 16 vCPUs (Intel Xeon).", "r²SCAN+rVV10 single point with independent-particle optics (72 atoms, 30 k-points, 1 k-point for the optics, 92 empty bands): 61 s on 16 vCPUs (Intel Xeon).", "Together these used 59 vCPU-minutes."]}}